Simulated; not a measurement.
{"formula": "SrRh2Ge2", "space_group": "I4/mmm", "property": "Seebeck coefficient against doping and temperature", "of": {"carriers": "electrons"}, "method": {"name": "Boltzmann equation at a constant relaxation time, on HSE06's bands with spin–orbit coupling, as our own script fitted them to its levels and r²SCAN's", "program": "The DFT code and BoltzTraP2 26.3.1", "known_error": "In our tests on five undoped semimetals at 300 K, it had the wrong sign in two, and missed the measured coefficients by 8 to 79 μV/K, while it gave another, Fe₂VAl, a false gap of about 1 eV. In later tests with the DFT code on ScAs and WSi₂, whose bands overlap by over 1 eV, it had the right signs, and missed their small coefficients by up to 7 μV/K. Our only test on a doped crystal whose bands overlap by over 0.1 eV in r²SCAN was Cu₃SbSe₄, which is really a semiconductor, and there it missed measured coefficients by up to 370 μV/K."}, "notes": ["Each mass is that of one parabolic band with as many electrons and the same conductivity or Seebeck coefficient. Those are of the electrons alone, and count the undoped crystal's own among them.", "The values without an axis are for grains of all orientations side by side.", "While one sign of carrier conducts, the coefficient depends on how the relaxation time changes with energy, and not on its length. The second set of values has scattering in proportion to the density of states, which in doped crystals missed measurements by more, nearly always falling short, and sometimes had the wrong sign. Among undoped semimetals it had the measured sign in CoSi, NbP, NbAs, TaAs and ScAs, but on r²SCAN's bands not in Fe₂VAl.", "Doping only moves the Fermi level in the static crystal's bands, which is crude at 10²¹ per cm³. Phonon drag and polarons are left out, and whether the crystal can be so doped or so heated isn't calculated."], "caution": "Some of these results are doubtful; see the notes after them.", "structure": {"cell": {"a": 4.19, "c": 10.864}, "sites": [["Sr", "2a", 0, 0, 0], ["Rh", "4d", 0, 0.5, 0.25], ["Ge", "4e", 0, 0, 0.3664]], "relaxed_in": "r²SCAN", "starting_structure": "a calculated one from the Materials Project"}, "values": {"seebeck_coefficient_microvolt_per_K": null}, "ground_state": {"method": "r²SCAN", "program": "dft", "energy_above_hull_meV_per_atom": 0, "magnetic_order": "none"}, "notes_on_the_results": {"notes": ["The interpolation misses further points by about 13 meV, which is more than our check allows. So the figures are only a guide, and aren't counted as this crystal's values.", "The bands are r²SCAN's, corrected by a fit to HSE06's own levels at 60 k-points. Near the edges the fit misses a point that is left out of it by about 15 meV, on average.", "The bands have an overlap of 2.24 eV, against an overlap of 1.90 eV in r²SCAN with spin–orbit coupling. A narrow gap or an overlap can change much with the method, and these results with it.", "Within 0.3 eV of their bottom, the conduction bands have minima at the zone-boundary point k = (0.5, 0.5, 0.5) (2 valleys) and at a point near k = (0.45, 0.45, 0) (4 valleys, 0.06 eV higher). Here k is in the reciprocal axes of the conventional cell. Valleys with a barrier of under 15 meV between them count as one.", "BoltzTraP2 interpolated the bands from 790 k-points that symmetry leaves distinct, and misses further points in and around the overlap by about 13 meV.", "If the real crystal has a gap, even HSE06 may leave it too narrow or closed, since the structure was relaxed without one, which can move the bonds that set it.", "The undoped crystal's own electrons and holes change the coefficient by 10 μV/K or more up to 10²¹ per cm³ at 300 K, up to 10²¹ at 600 K and up to 10²¹ at 900 K, and the second set's often at heavier doping and lower temperature too. Those values hang on the overlap, and on giving electrons and holes the same relaxation time.", "The undoped values hang on the overlap, and the coefficient above all on the assumption that electrons and holes have the same relaxation time. At 300, 600 and 900 K the two sets disagree even in its sign, so the bands alone don't settle it.", "The highest power factor is sought among the dopings of 10¹⁷ to 10²¹ per cm³ that give the coefficient the carriers' own sign, and leave the Fermi level within 0.5 eV of the overlap. At 300, 600 and 900 K its coefficient is under 100 μV/K in size, so the carriers' own conduction of heat would leave a poor thermoelectric."]}, "run_times": {"this_property": ["r²SCAN+SOC single point with band energies, 10 runs (5 atoms, 576 k-points): from 11 s (bands at 12 k-points) to 19 s (bands at 130 k-points) on 16 vCPUs (AMD EPYC), summing to 2.5 min.", "Gaussian-process model of a hybrid's correction to the bands, 4 runs: 1 to 2 s each on 4 vCPUs (AMD EPYC), summing to 7 s.", "HSE06+SOC single point with band energies, 3 runs (5 atoms, 75 k-points, light settings): from 3.7 min (bands at 15 k-points) to 5.0 min (bands at 18 k-points) on 16 vCPUs (AMD EPYC), summing to 13 min.", "BoltzTraP2, band interpolation and Boltzmann transport (5 atoms, 9 bands, 790 irreducible k-points): 32 s on 4 vCPUs (AMD EPYC).", "BoltzTraP2, band interpolation and search for valleys (5 atoms, 9 bands, 790 irreducible k-points): 27 s on 4 vCPUs (AMD EPYC).", "Together these used 4.1 vCPU-hours."]}}